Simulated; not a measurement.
{"material": "amorphous Ta₂O₅", "defect": "interstitial Br", "method": "These results are calculated by density functional theory, in the hybrid HSE06 unless a key names another functional. The film is modelled by 6 periodic cells, with no surface, which were chosen from 8 for a low energy and a wide gap. First the learned potential PET-MAD-S 1.6 quenched them from the melt at about 70 K/ps, with springs to keep hot anions from pairing. r²SCAN then aged each by keeping whichever of over 100 local disturbances lowered it, and r²SCAN+rVV10 relaxed it to zero stress. Plain r²SCAN then relaxed its atoms once more. Each site is a random hollow of a cell. The film only relaxes about the defect, and isn't melted or annealed with it, so an impurity that was there during growth may be bonded otherwise. The search can move the defect by a bond or more, and to another place at each charge. Our plane-wave PAW DFT code relaxed each charge at fixed volume and spin, first in r²SCAN (500 eV) from distorted starts and from the neighbouring charges' structures, and then in HSE06 (450 eV) from the best of those, at Γ. Spin–orbit coupling and zero-point motion are left out. Charged cells have Kumagai and Oba's correction, and vertical levels that of Gake et al., both in our own code, with the film's dielectric constants from perturbation theory in r²SCAN, at Γ in one to three of its cells.", "known_error": "In our tests, mostly on vacancies, H and main-group guests in oxides and nitrides, a site's thermodynamic level in HSE06 moved by 0.05 eV in VASP at the same structures (root mean square), by 0.2 in a cell four times as large, and by 0.2 with 60% more starts, which moved a mean of six sites by 0.1. Most hardly moved, and a few by 1 eV or more. Those starts moved HSE06's vertical levels by 0.4 eV, and formation energies in both HSE06 and r²SCAN by 0.2, apart from two sites in Si₃N₄. Where we compared them, HSE06's gaps of such cells lay from about 1.5 eV under measured ones (SiO₂ and AlN) to about 1 over (Nb₂O₅), so whether a level near an edge is in a real film's gap isn't settled.", "check_against_measurements": "In HSE06, eleven vertical levels in amorphous oxides were 0.9 eV from measured absorption, photoemission and detrapping energies (root mean square), which misses our bar of 0.6, though an absorption also has the attraction that these leave out. The error in a change was 1.2 eV, against 2.1 for predicting none. HSE06's thermodynamic levels in two silicate glasses failed against redox potentials in melts: under 80% of pairs were in order, and changes were worse than predicting none. A melt compensates each charge and these cells don't, and the errors follow the defect's charge, by about 1 eV for each unit.", "definitions": "A level is the Fermi level at which two relaxed charges are equal in energy, whatever barrier lies between them. A vertical level keeps the atoms of its first charge, and has no attraction between electron and hole. Each method's edges are its own highest filled and lowest empty levels of the same cell with nothing added. They can be tail states, and they and the film's own traps can lie on the miscoordinated atoms that a fast quench leaves. U is the level at which a charge gains an electron less that at which it loses one. It is given only at sites where every carrier is on or beside the defect, so its mean needn't be the difference of the mean levels. A carrier counts as spread if under about half of it lies in a sphere of 15 atoms' volume. So small a cell can't hold a shallow, hydrogen-like state. A state with no unpaired electron is spin-restricted. Each method has its own state of each charge, which is the lowest that it found, except that one with a spread carrier has to be 0.7 eV lower to count, and one with a carrier trapped elsewhere 0.5 eV. Charges that weren't tried can be lower, as the film itself can trap further carriers. A bond is any contact within 0.45 Å of the covalent radii's sum that no third atom bridges at over 80°. Formation energies have the Fermi level at the method's own valence edge, and exchange atoms with solid Br₂. They leave out what the glass itself gained, where undoing the defect shows a gain. An atom's spin or share is that in its Voronoi cell.", "charges_tried": ["+1", "0", "−1"], "site": "1 of 6", "place_angstrom": [1.09, 1.49, 5.53], "the_host_cells_atoms_by_number_of_bonds_in_r2scan": {"O": {"2": 53, "3": 22}, "Ta": {"5": 9, "6": 20, "7": 1}}, "structure_before_relaxing_made_from_the_r2scan_host": {"lattice_angstrom": [[11.413, -0.349, -0.217], [-0.349, 11.32, 0.13], [-0.217, 0.13, 11.125]], "positions_angstrom": {"O1": [8.39, 8.03, 9.64], "O2": [5.21, 3.06, 1.51], "O3": [7.69, 10.3, 8.72], "O4": [4.25, 1.83, 8.13], "O5": [6.27, 1.08, 4.28], "O6": [5.85, 6.81, 9.1], "O7": [4.13, 5.44, 6.31], "O8": [10.69, 1.02, 4.06], "O9": [8.63, 0.53, 6.04], "O10": [5.92, 9.08, 10.5], "O11": [3.2, 9.25, 10.87], "O12": [-0.06, 3.34, 7.17], "O13": [9.57, 10.36, 0.02], "O14": [6.86, 10.73, 1.04], "O15": [0.57, 10.47, 2.25], "O16": [1.5, 1.7, 1.94], "O17": [8.65, 8.27, 1.44], "O18": [6.28, 3.87, 9.94], "O19": [6.14, 5.51, 0.68], "O20": [3.11, 7.39, 8.04], "O21": [9.28, 5.94, 2.8], "O22": [1.87, -0.03, 10.65], "O23": [9.98, 3.54, 9.46], "O24": [7.25, 4.32, 3.04], "O25": [9.88, 3.52, 2.8], "O26": [8.43, 2.85, 4.96], "O27": [3.79, 1.83, 3.54], "O28": [4.26, 0.06, 5.82], "O29": [0.79, 9.4, 8.11], "O30": [2.76, 4.32, 2.14], "O31": [4.85, 0.27, 10.2], "O32": [7.99, 2.65, 7.74], "O33": [5.07, 8.6, 1.82], "O34": [8.62, 4.3, 0.26], "O35": [10.56, 4.83, 5.13], "O36": [10.38, 7.06, 7.51], "O37": [-0.1, 9.56, 10.89], "O38": [4.64, -0.11, 1.82], "O39": [7.36, 7.9, 7.12], "O40": [9.51, 7.58, 5.26], "O41": [2.03, 5.76, 4.74], "O42": [10.84, 8.05, 3.03], "O43": [1.51, 5.67, 7.2], "O44": [3.31, 2.27, -0.01], "O45": [3.38, 6.04, 10.67], "O46": [-0.06, 10.22, 5.11], "O47": [5.37, 9.81, 4.08], "O48": [7.79, 2.05, 1.37], "O49": [1.08, 4.5, 9.56], "O50": [0.58, 5.94, 2.25], "O51": [5.66, 3.14, 6.14], "O52": [4.26, 6.37, 3.05], "O53": [8.23, 5.36, 8.29], "O54": [10.3, 0.76, 1.53], "O55": [6.51, 0.71, 7.27], "O56": [1.75, 1.97, 8.68], "O57": [1.31, 8.18, 5.63], "O58": [0.87, 3.44, 4.14], "O59": [4.16, 7.89, 5.22], "O60": [0.0, 1.75, 10.65], "O61": [-0.08, 3.71, 1.16], "O62": [7.08, 7.5, 3.71], "O63": [2.76, 10.75, 8.67], "O64": [1.24, 7.51, 9.92], "O65": [10.34, 6.47, 0.13], "O66": [8.16, 1.45, 9.95], "O67": [2.15, 7.98, 2.87], "O68": [8.76, 9.84, 3.85], "O69": [7.89, 5.47, 5.55], "O70": [9.85, 9.88, 6.76], "O71": [5.2, 9.53, 7.87], "O72": [10.32, 0.97, 8.2], "O73": [2.59, 10.44, 4.03], "O74": [3.85, 4.58, 8.75], "O75": [2.52, 3.27, 6.22], "Ta76": [1.1, 9.34, 3.69], "Ta77": [3.37, 2.61, 1.91], "Ta78": [4.61, 0.02, 3.74], "Ta79": [1.64, 9.44, 9.86], "Ta80": [-0.04, 2.52, 2.77], "Ta81": [3.16, 1.22, 9.7], "Ta82": [8.88, 4.51, 4.22], "Ta83": [5.29, 7.96, 3.55], "Ta84": [5.01, 10.03, 0.52], "Ta85": [5.13, 5.49, 10.12], "Ta86": [-0.27, 8.85, 6.7], "Ta87": [9.63, 10.88, 5.09], "Ta88": [9.72, 8.22, -0.1], "Ta89": [4.08, 3.7, 7.03], "Ta90": [6.92, 3.82, 1.33], "Ta91": [2.92, 6.97, 6.23], "Ta92": [0.11, 2.85, 9.08], "Ta93": [0.8, 4.33, 5.88], "Ta94": [10.36, 4.92, 1.32], "Ta95": [4.39, 11.24, 7.65], "Ta96": [8.16, 3.8, 9.28], "Ta97": [2.38, 6.06, 2.94], "Ta98": [8.63, 6.63, 6.84], "Ta99": [8.56, 0.57, 0.56], "Ta100": [8.53, 0.69, 8.09], "Ta101": [6.61, 8.67, 8.83], "Ta102": [0.32, 0.05, 0.55], "Ta103": [9.0, 7.9, 3.32], "Ta104": [2.12, 6.02, 9.21], "Ta105": [7.01, 1.89, 5.72], "Br106": [1.09, 1.49, 5.53]}}, "gap_in_hse06_ev": 4.85, "gap_in_r2scan_ev": 3.75, "levels": [{"charges": "+1/0", "above_valence_edge_in_hse06_ev": 2.47, "below_conduction_edge_in_hse06_ev": 2.38, "above_valence_edge_in_r2scan_ev": 1.58}, {"charges": "0/−1", "above_valence_edge_in_hse06_ev": 2.11, "below_conduction_edge_in_hse06_ev": 2.74, "above_valence_edge_in_r2scan_ev": 1.4}, {"charges": "+1/−1", "above_valence_edge_in_hse06_ev": 2.29, "below_conduction_edge_in_hse06_ev": 2.56, "above_valence_edge_in_r2scan_ev": 1.49}], "vertical_levels": [{"from_charge": "0", "to_charge": "−1", "above_valence_edge_in_hse06_ev": 3.59, "below_conduction_edge_in_hse06_ev": 1.26}, {"from_charge": "−1", "to_charge": "0", "above_valence_edge_in_hse06_ev": 0.69, "below_conduction_edge_in_hse06_ev": 4.16}], "u_by_charge_in_hse06_ev": {"0": -0.36}, "states_in_hse06": [{"charge": "+1", "unpaired_electrons": 0, "carriers": "on or beside the defect", "lowest_of_the_charges_tried_at_fermi_levels": "below 2.29 eV", "formation_energy_in_r2scan_ev": -0.16, "correction_included_in_hse06_ev": 0.25, "bonds_of_the_added_Br": "O at 1.82 Å", "new_bonds_between_anions": ["O56–Br106 at 1.82 Å"], "unpaired_electrons_tried_in_either_method": [0, 2], "starts": {"HSE06": 1, "r²SCAN": 24}, "largest_force_ev_per_angstrom": 0.041, "relaxed_positions_of_atoms_that_moved_over_0.15_angstrom": {"O2": [5.17, 3.08, 1.36], "O44": [3.2, 2.27, -0.11], "O49": [1.21, 4.39, 9.53], "O56": [1.58, 1.61, 8.4], "O60": [0.17, 1.77, 10.63], "Br106": [1.35, 0.81, 6.79]}}, {"charge": "0", "unpaired_electrons": 1, "carriers": "on or beside the defect", "formation_energy_in_r2scan_ev": 1.42, "bonds_of_the_added_Br": "Ta at 2.83 Å", "atoms_with_most_spin": [{"atom": "Br106", "spin": 0.69}, {"atom": "O46", "spin": 0.21, "from_the_added_atom_angstrom": 2.5, "bonds": "Ta at 2.04, Ta at 2.05, Ta at 2.15 Å"}], "unpaired_electrons_tried_in_either_method": [1], "starts": {"HSE06": 1, "r²SCAN": 24}, "largest_force_ev_per_angstrom": 0.035, "relaxed_positions_of_atoms_that_moved_over_0.15_angstrom": {"O8": [10.48, 1.04, 3.9], "Br106": [1.17, 0.74, 6.18]}}, {"charge": "−1", "unpaired_electrons": 0, "lowest_of_the_charges_tried_at_fermi_levels": "above 2.29 eV", "formation_energy_in_r2scan_ev": 2.82, "correction_included_in_hse06_ev": -0.14, "bonds_of_the_added_Br": "Ta at 2.56 Å", "other_minima": [{"uncorrected_energy_over_this_in_hse06_ev": 0.1, "unpaired_electrons": 0}], "unpaired_electrons_tried_in_either_method": [0], "starts": {"HSE06": 2, "r²SCAN": 15}, "largest_force_ev_per_angstrom": 0.018, "relaxed_positions_of_atoms_that_moved_over_0.15_angstrom": {"O8": [10.41, 1.03, 3.81], "O15": [0.77, 10.71, 2.04], "O16": [1.54, 1.9, 2.09], "O17": [8.33, 8.15, 1.43], "O22": [1.74, -0.03, 10.45], "O40": [9.54, 7.47, 5.13], "O42": [10.65, 8.33, 2.28], "O44": [3.33, 2.09, 0.08], "O46": [-0.19, 9.77, 4.8], "O56": [1.85, 2.19, 8.76], "O57": [1.4, 8.05, 5.76], "O67": [1.99, 7.94, 2.8], "O70": [9.84, 9.72, 6.66], "Ta76": [1.02, 9.42, 3.37], "Ta87": [9.75, 10.97, 5.16], "Ta88": [9.65, 8.18, 0.12], "Ta102": [0.22, 0.01, 0.38], "Ta103": [9.0, 8.05, 3.29], "Br106": [0.98, 0.73, 6.12]}}]}